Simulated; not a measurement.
{"formula": "NbFeNiAl", "space_group": "F-43m", "property": "magnetocrystalline anisotropy and orbital moments", "method": {"name": "r²SCAN with spin–orbit coupling, by second variation with a local stand-in for r²SCAN's exchange–correlation kernel in the spins' response", "program": "dft", "known_error": "We haven't tested its orbital moments against measurements."}, "notes": ["These values belong to the calculated collinear order, which may well not be the real one, and another order would have others.", "Orbital moments are means over a site's atoms, within atomic spheres, in second variation, and positive where parallel to the atom's spin.", "The finest k-mesh has 729 points, with 42 empty bands and a smearing of 0.1 eV.", "The remaining notes are on the crystal's structure and ground state.", "r²SCAN puts the magnetic metals Cr, Fe and Co too low in energy beside many of their compounds, so one that has been made can seem unstable, most of all where that element is among its competing phases.", "r²SCAN can give a metal moments that are too large, or that the real one lacks, and can choose the wrong order."], "caution": "The crystal's structure or ground state is in some doubt; see the notes after the results.", "structure": {"cell": {"a": 5.962}, "sites": [["Nb", "4a", 0, 0, 0], ["Fe", "4c", 0.25, 0.25, 0.25], ["Ni", "4d", 0.75, 0.75, 0.75], ["Al", "4b", 0.5, 0.5, 0.5]], "relaxed_in": "r²SCAN", "starting_structure": "a calculated one from the Open Quantum Materials Database"}, "values": {"anisotropy_constant_MJ_per_m3": null, "spin_magnetisation_T": 0.44, "orbital_moments_μB": {"spins along a": {"Fe": 0.012, "Ni": 0.038}}}, "ground_state": {"method": "r²SCAN", "program": "dft", "energy_above_hull_meV_per_atom": 39, "magnetic_order": "ferromagnetic", "kind_of_order_is_decided_in_this_method": false}, "notes_on_the_results": {"notes": ["Spin–orbit coupling is added to the collinear state by second variation. In r²SCAN the spin moments within atomic spheres are Fe 1.38, Ni 0.72 μB.", "The crystal and its order are cubic, so to second order in the coupling no direction is favoured. The fourth-order constant that is left isn't calculated. In a metal it is usually some hundredths of a MJ/m³, but can be much more where an atom has a large orbital moment.", "The remaining notes are on the crystal's structure and ground state.", "The magnetic order is undecided, since the lowest states are too close to rank with confidence."]}, "run_times": {"this_property": ["r²SCAN single point with force-theorem magnetic anisotropy (4 atoms, 9×9×9 k-mesh, spin-polarised): 23 s on 4 vCPUs (Intel Xeon)."]}}